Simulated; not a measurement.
{"formula": "BaAg2RuF8", "space_group": "P2/m", "property": "magnetic ground state among collinear orders", "method": {"name": "r²SCAN", "program": "dft", "known_error": "On insulators without a U in our tests, it told rightly whether a magnet has a net moment or is an antiferromagnet in 124 of 135, missed measured ordered moments by 0.4 μB on average, and gave an order to 9 of 22 that really have none. Its competing phases and elements may have used one too. Put on one zero, their energies agreed within 0.13 meV per atom in nine of ten, but about one magnetic run in fifty ended in another state."}, "notes": ["The moments are spins alone, and a site's is that within a sphere whose radius is about 0.4 of its atom's shortest bond. That holds only a third to three quarters of a 4d or 5d ion's spin.", "A label such as F2 counts that element's sites, in the structure's order."], "caution": "Some of these results are doubtful; see the notes after them.", "values": {"magnetic_order": "antiferromagnetic", "kind_of_order_is_decided_in_this_method": false, "net_moment_μB_per_formula_unit": 0.0, "site_moments_μB": {"Ru": [1.15, -1.15], "F2": [0.1, -0.1], "F3": [0.03, -0.03]}, "list_of_orders": [{"order": "the ground state's order (spins opposed in all of the Ru–Ru pairs at 4.47 Å, none at 5.52 Å and all at 7.69 Å)", "energy_meV_per_magnetic_atom": -0.7}, {"order": "spins opposed in all of the Ru–Ru pairs at 4.47 Å, none at 5.52 Å and none at 7.69 Å", "energy_meV_per_magnetic_atom": -0.6}, {"order": "spins opposed in none of the Ru–Ru pairs at 4.47 Å, all at 5.52 Å and all at 7.69 Å", "energy_meV_per_magnetic_atom": -0.4}, {"order": "spins opposed in none of the Ru–Ru pairs at 4.47 Å, all at 5.52 Å and none at 7.69 Å", "energy_meV_per_magnetic_atom": -0.3}, {"order": "parallel spins", "energy_meV_per_magnetic_atom": 0}]}, "structure": {"cell": {"a": 4.468, "b": 7.69, "c": 5.519, "beta": 95.63}, "sites": [["Ag", "2i", 0, 0.253, 0], ["Ba", "1g", 0.5, 0, 0.5], ["Ru", "1h", 0.5, 0.5, 0.5], ["F", "2m", 0.0216, 0, 0.7555], ["F", "2n", 0.1402, 0.5, 0.2875], ["F", "4o", 0.3828, 0.3112, 0.7094]], "relaxed_in": "r²SCAN", "starting_structure": "a calculated one from the Alexandria database"}, "ground_state": {"method": "r²SCAN", "program": "dft", "energy_above_hull_meV_per_atom": 63}, "notes_on_the_results": {"notes": ["By their coarse meshes of k-points, the list's energies can be several meV off.", "The lowest orders that were compared lie within 1 meV per magnetic atom of each other, so in this method the crystal would order only below about 10 K, if at all, unless other pairs of spins couple more strongly.", "The magnetic order is undecided, since the lowest states are too close to rank with confidence. One of them has a net moment of 2.0 μB per formula unit, and the values are for another. Spins are opposed in all of the Ru–Ru pairs at 4.47 Å and in none at 5.52 Å. The spins form alternating (110) layers, 3.8 Å apart.", "This is the lowest state found from nine collinear starts. The list's distances and energies, per Ru, are from rougher runs with fewer k-points, on the structure relaxed from parallel spins. With the full k-points, and relaxed only where that promised a gain, this state lies 0.7 meV per Ru below parallel spins. Relaxing this order promised next to no gain, so its structure is the one to which the parallel start relaxed. The gap depends on the order: in r²SCAN and on the same k-points, another state, with a net moment of 2.0 μB per formula unit, has a gap that is 0.18 eV narrower. The list leaves out further states, from −0.1 up.", "Without a U, the gap in r²SCAN of a compound with moments on an open d shell can be several times too narrow.", "The ground state leaves out spin–orbit coupling, which is strong on Ru, and can change or remove the moments, and with them the order and any gap."]}}